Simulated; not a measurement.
{"formula": "CaN2I2", "space_group": "C2/m", "property": "refractive index and optical absorption", "method": {"name": "r²SCAN+rVV10 by independent particles, moved to HSE06's gap, without excitons, local fields, phonons or spin–orbit coupling", "program": "dft", "known_error": "In our tests on 54 crystals with direct gaps over 1.2 eV, it missed the refractive index measured below the gap by 3% on average, while Abbe numbers were about a quarter too high, and absorption near the edge was often only half the measured."}, "notes": ["Local fields would lower the index and the absorption most for light polarised perpendicular to its layers. In our tests on four layered semiconductors, that index less the one within the layers was 0.2 to 0.6 too high, so a large birefringence may be half the real one, and a small one many times too small or of the wrong sign.", "The onsets rest on HSE06's gap, which is too narrow in such halides, and leave out excitons, which lower a real edge and so take back part of that error. In our tests on five, that gap lay from 1.5 eV under the measured edge of absorption to 0.3 above it.", "Coordinates of k are in the reciprocal axes of the conventional cell.", "The remaining notes are on the crystal's structure and ground state.", "The gap in r²SCAN+rVV10 is typically 20 to 30% too narrow, by our tests.", "With spin–orbit coupling a gap in r²SCAN+rVV10 is usually too narrow, so it needn't be nearer the real one than the gap without."], "caution": "Some of these results are doubtful; see the notes after them.", "values": {"refractive_index_at_long_wavelengths": 1.76, "electronic_permittivity": 3.11, "refractive_index_at_589_nm": 1.8, "refractive_index_at_589_nm_by_polarisation": {"at 6° from c": 1.76, "along b": 1.8, "nearly perpendicular to the bc plane": 1.85}, "birefringence_at_long_wavelengths": 0.079, "birefringence_at_589_nm": 0.085, "abbe_number": 27, "onset_of_direct_absorption_at_1_per_μm_eV": 5.57, "onset_above_band_gap_eV": 0.68, "onset_of_direct_absorption_at_10_per_μm_eV": 5.6, "direct_absorption_at_589_nm_per_μm": 0, "efficiency_of_an_ideal_solar_cell_0.5_μm_thick_by_direct_absorption_percent": 0.0}, "structure": {"cell": {"a": 7.692, "b": 4.463, "c": 9.854, "beta": 91.09}, "sites": [["Ca", "2a", 0, 0, 0], ["N", "4i", 0.0701, 0, 0.5107], ["I", "4i", 0.3383, 0, 0.1808]], "relaxed_in": "r²SCAN+rVV10", "starting_structure": "a calculated one from the Alexandria database"}, "ground_state": {"method": "r²SCAN+rVV10", "program": "dft", "energy_above_hull_meV_per_atom": 13, "magnetic_order": "none"}, "notes_on_the_results": {"notes": ["Every transition is moved up by 0.72 eV, which makes the least direct gap 5.57 eV, as in HSE06. The band gap in HSE06 is 4.89 eV, and without phonons nothing is absorbed between the two.", "The transition across r²SCAN+rVV10's least direct gap, at a point near k = (0.36, 0.36, 0.22), is allowed: its Kane energy 2|p|²/m is 2.28 eV, as a mean over polarisations. That is summed over the 2 transitions within about 0.03 eV of the lowest.", "Up to 13 eV, the mean ε₂, smoothed by 0.1 eV, has peaks of 4.1 at 5.8 eV, 4.7 at 7.4 eV, 5.1 at 8.5 eV and 4.4 at 11.1 eV.", "Spin–orbit coupling, which is left out, narrows the least direct gap by 0.30 eV, and may move the onsets by as much.", "The remaining notes are on the crystal's structure and ground state.", "The crystal's relaxation moved far from the starting structure."]}, "run_times": {"this_property": ["HSE06 single point with band energies (5 atoms, 30 k-points, bands at 7 k-points): 12 s on 16 vCPUs (Intel Xeon).", "r²SCAN+rVV10 single point with independent-particle optics (5 atoms, 120 k-points, 60-point k-mesh for the optics, 62 bands, k·p interpolation between the k-points): 41 s on 4 vCPUs (Intel Xeon).", "r²SCAN+rVV10 single point with independent-particle optics (5 atoms, 120 k-points, 1 k-point for the optics, 22 empty bands): 27 s on 4 vCPUs (Intel Xeon).", "Together these used 7.7 vCPU-minutes."]}}